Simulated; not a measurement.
{"formula": "Tl2Ag2CdF6", "space_group": "C2/m", "property": "refractive index and optical absorption", "method": {"name": "r²SCAN by independent particles, moved to HSE06's gap, without excitons, local fields, phonons or spin–orbit coupling", "program": "dft", "known_error": "In our tests on 54 crystals with direct gaps over 1.2 eV, it missed the refractive index measured below the gap by 3% on average, while Abbe numbers were about a quarter too high, and absorption near the edge was often only half the measured."}, "notes": ["If p, d or f levels of Tl form a band edge, spin–orbit coupling mixes them, which can brighten a weak or forbidden transition, though not one that parity forbids, and can shrink the spread between polarisations.", "The onsets share the error of HSE06's gap. In our tests on 80 compounds of Cu or Ag, HSE06 missed the measured gap by 0.35 eV on average, and was usually too narrow.", "In our tests on five halides of Tl or Pb, HSE06's gap with the coupling was 0.4 to 1.0 eV narrower than the measured one.", "Coordinates of k are in the reciprocal axes of the conventional cell.", "The remaining notes are on the crystal's structure and ground state.", "r²SCAN puts Cu's and Ag's filled d levels too high, so such a compound's gap is typically 1 to 2 eV too narrow, and can close."], "caution": "Some of these results are doubtful; see the notes after them.", "values": {"refractive_index_at_long_wavelengths": 1.87, "electronic_permittivity": 3.48, "refractive_index_at_589_nm": 1.92, "refractive_index_at_589_nm_by_polarisation": {"along b": 1.86, "at 43° from c": 1.89, "at 10° from a": 2.01}, "birefringence_at_long_wavelengths": 0.13, "birefringence_at_589_nm": 0.15, "abbe_number": 21, "onset_of_direct_absorption_at_1_per_μm_eV": 3.93, "onset_above_band_gap_eV": 0.15, "onset_of_direct_absorption_at_10_per_μm_eV": 4.33, "direct_absorption_at_589_nm_per_μm": 0, "efficiency_of_an_ideal_solar_cell_0.5_μm_thick_by_direct_absorption_percent": 0.1}, "structure": {"cell": {"a": 11.367, "b": 5.795, "c": 7.199, "beta": 123.32}, "sites": [["Tl", "4i", 0.2349, 0, 0.7837], ["Ag", "4i", 0.4199, 0, 0.5997], ["Cd", "2a", 0, 0, 0], ["F", "4i", 0.2141, 0, 0.2987], ["F", "8j", 0.0829, 0.2552, 0.8652]], "relaxed_in": "r²SCAN", "starting_structure": "a calculated one from the Alexandria database"}, "ground_state": {"method": "r²SCAN", "program": "dft", "energy_above_hull_meV_per_atom": 61, "magnetic_order": "none"}, "notes_on_the_results": {"notes": ["Every transition is moved up by 0.93 eV, which makes the least direct gap 3.93 eV, as in HSE06. The band gap in HSE06 is 3.78 eV, and without phonons nothing is absorbed between the two.", "The transition across r²SCAN's least direct gap, at a point near k = (1.14, 0, −0.19), is weak: its Kane energy 2|p|²/m is 0.59 eV, as a mean over polarisations. The first transition at that point whose mean Kane energy is 1 eV or more lies 1.47 eV higher.", "Some polarisation reaches 1 per μm at 3.93 eV, and at 4.07 eV all of them do, a spread of 0.15 eV. The first polarisation lies at 46° from a and the last at 18° from c, 85° apart.", "Up to 11 eV, the mean ε₂, smoothed by 0.1 eV, has peaks of 3.6 at 5.5 eV, 4.6 at 6.7 eV and 3.1 at 8.2 eV.", "Spin–orbit coupling, which is left out, narrows the least direct gap by 0.10 eV, and may move the onsets by as much.", "The remaining notes are on the crystal's structure and ground state.", "Started from a learned potential's guess instead, DFT relaxes the crystal into another form, with space group C2/m and 17.43 Å³ per atom, which is 4 meV per atom lower."]}, "run_times": {"this_property": ["HSE06 single point with band energies (11 atoms, 48 k-points, bands at 7 k-points): 30 s on 16 vCPUs (Intel Xeon).", "r²SCAN single point with independent-particle optics (11 atoms, 100 k-points, 103 bands, k·p interpolation between the k-points): 36 s on 4 vCPUs (Intel Xeon).", "r²SCAN single point with independent-particle optics (11 atoms, 100 k-points, 1 k-point for the optics, 20 empty bands): 21 s on 4 vCPUs (Intel Xeon).", "Together these used 12 vCPU-minutes."]}}